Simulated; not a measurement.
{"formula": "MgPt2Au8", "space_group": "C2/m", "property": "orbital make-up of the electronic states", "method": {"name": "r²SCAN, with Löwdin's projections of the states", "program": "our DFT code", "known_error": "In our tests on 61 crystals, our DFT code and VASP agreed within 0.05 eV on a centre and 1 point on a share nine times in ten, but another choice of orbitals often changes a share by 10 to 60% of itself, and typically moves a centre by 0.1 eV, or by 0.3 for an early metal's d and 0.7 for a metal's p."}, "notes": ["Our DFT code projects the states on free atoms' orbitals, made orthogonal by Löwdin's method, and our own script averages over energy, so counts and shares are approximate.", "A shell's centre is the mean energy of the middle 80% of its filled states, over all its element's atoms, and its marks are the means around their 10% and 90% points. Its count includes its share of the bonds, so a formally empty shell has one too.", "Energies are from the Fermi level, and states are counted down to −12 eV. A shell may have gaps between its marks, so its centre is a mean and needn't be a level. Weight in a distant band can pull a mark far out, and the centre too.", "Densities of states are of both spins, and are converged to about 5%, except beside narrow peaks and in dips. Those at the Fermi level are averaged over about 0.1 eV, so beside a steep edge they take in its tail.", "These states are calculated without spin–orbit coupling, which would split Au 5d and Pt 5d."], "caution": "Some of these results are doubtful; see the notes after them.", "structure": {"cell": {"a": 14.66, "b": 4.106, "c": 6.399, "beta": 104.72}, "sites": [["Mg", "2a", 0, 0, 0], ["Pt", "4i", 0.2734, 0, 0.3689], ["Au", "4i", 0.0919, 0, 0.4513], ["Au", "4i", 0.1823, 0, 0.9115], ["Au", "4i", 0.3643, 0, 0.8155], ["Au", "4i", 0.4524, 0, 0.2677]], "relaxed_in": "r²SCAN", "starting_structure": "a calculated one from the Alexandria database"}, "values": {"filled_shells": {"Pt 5d": {"electrons_per_atom": 9.2, "centre_eV": -2.57, "lower_mark_eV": -5.6, "upper_mark_eV": -0.8}, "Au 5d": {"electrons_per_atom": 9.8, "centre_eV": -4.52, "lower_mark_eV": -6.4, "upper_mark_eV": -2.3}}, "states_at_the_fermi_level_per_eV_per_atom": 0.34, "mean_states_per_eV_per_atom_in_ranges_from_the_fermi_level": {"−1.5 to 0 eV": 0.65, "−0.3 to 0 eV": 0.35, "0 to 0.3 eV": 0.33, "0 to 1.5 eV": 0.29}, "shares_at_the_fermi_level_percent": {"Pt 5d": 29, "Au 5d": 21, "the rest": 50}, "states_at_the_fermi_level_per_eV_per_atom_of_its_element": {"Pt 5d": 0.55, "Au 5d": 0.097}}, "ground_state": {"method": "r²SCAN", "program": "our DFT code", "energy_above_hull_meV_per_atom": 68, "magnetic_order": "none"}, "notes_on_the_results": {"notes": ["Within 1.5 eV of the Fermi level the density of states, per eV and atom and averaged over about 0.1 eV, is highest (1.20) at −1.20 eV. Within 1.5 eV of the Fermi level it is lowest (0.27) at +0.70 eV.", "The rest of the states lies in shells that aren't named, such as most elements' outer s, or in no orbital, as between the atoms. At the Fermi level it is so large that the named shells are a poor description. Most metals' empty p shells aren't projected on, so their neighbours' counts and shares take in part of that weight."]}, "run_times": {"this_property": ["Our DFT code, r²SCAN single point with density of states (11 atoms, 486 k-points, 3,179-point k-mesh for the density of states): 82 s on 16 vCPUs (AMD EPYC)."]}}